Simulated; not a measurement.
{"formula": "LaTe", "space_group": "Fm-3m", "property": "the elastic constants, and the bulk, shear and Young's moduli", "method": {"name": "small strains, starting from the crystal as relaxed in r²SCAN+rVV10", "program": "our DFT code", "run_in": "r²SCAN+rVV10", "as_run": ["Our DFT code strained the relaxed crystal, in r²SCAN+rVV10."], "in_general": "The cell is strained slightly along each independent direction, its atoms are relaxed, and the elastic constants are read from the stresses, in the ground state's own method and magnetic order. The moduli are Hill's means for a dense polycrystal at 0 K. They say how a perfect crystal gives at first, and nothing of when it yields or breaks. Our DFT code, VASP or ABINIT gives the forces and stresses, and our own scripts fit the constants to them. Outside our DFT code they also relax the atoms, and they correct VASP's stress for its cutoff."}, "notes": ["Our DFT code strained the relaxed crystal, in r²SCAN+rVV10."], "caution": "Some of these results are doubtful; see the notes after them.", "values": {"bulk_modulus_in_GPa": 61, "shear_modulus_in_GPa": 24, "Young's_modulus_in_GPa": 64}, "structure": {"cell": {"a": 6.462}, "sites": [["La", "4a", 0, 0, 0], ["Te", "4b", 0.5, 0.5, 0.5]], "relaxed_in": "r²SCAN+rVV10", "starting_structure": "a measured one from the Crystallography Open Database"}, "notes_on_the_results": {"notes": ["Elastic constants in GPa (atoms relaxed under strains of about 2%): C₁₁ = 155, C₁₂ = 13.8, C₄₄ = 9.2.", "A polycrystal, by Hill's mean: bulk modulus 61.0 GPa, shear modulus 24.0 GPa, Young's modulus 63.7 GPa, Poisson's ratio 0.33. The crystal is so anisotropic that the mean is only a rough guide, since Reuss's and Voigt's bounds put the shear modulus between 14.2 and 33.9 GPa."]}, "run_times": {"this_calculation": ["Our DFT code, r²SCAN+rVV10 relaxation in a fixed cell for the elastic constants, 2 runs (2 atoms, 18×18×18 k-mesh, 1 step): 8 to 10 s each on 16 vCPUs (AMD EPYC)."]}}